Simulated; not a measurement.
{"formula": "BP", "crystal": "BP", "space_group": "F-43m", "property": "how much a point defect lowers the lattice thermal conductivity", "of": {"defect": "Mg between the atoms", "charge": 2, "unpaired_electrons": 0, "masses_amu": {"Mg": 24.3}, "1e20_per_cm3_as_percent_of_the_atoms": 0.12}, "series": ["Defects between the atoms in BP, at a charge of +2, as scatterers of heat", "Mg between the atoms in BP, at each charge, as a scatterer of heat", "Mg between the atoms in different crystals, at a charge of +2, as a scatterer of heat"], "method": {"programs": "VASP 6.6.1 for the forces, phono3py 4.13 for three-phonon scattering and the Boltzmann equation, FourPhonon 1.3 for four-phonon scattering, and our own scripts for the sum over the three lowest branches, isotope scattering (by Tamura's formula), relaxations, force constants and T-matrix", "steps": ["The defect's spin and starting structure were taken from a separate search of ours in VASP, among several structures. By that search's energies in r²SCAN, set against HSE06's band edges, this is its stable charge for Fermi levels from 0 to 1.65 eV above the valence-band top, in a gap of 1.96 eV.", "It was relaxed in r²SCAN in supercells of 64 and 216 sites, and from r²SCAN's structure in HSE06 and in PBEsol in 64, each at that method's own lattice constants, in a uniform background charge. Since one k-point can distort a defect in the small supercell, r²SCAN relaxed it there with 4 symmetric ones, and the force that one alone then leaves was taken out of the other two methods' relaxations. Its distances and stretching constants are given for the large supercell in r²SCAN, and for the small one in the other two.", "In each of those, force constants were calculated for the guest and its first neighbours, and for any far-moved or spin-bearing atoms and their neighbours, by moves of ±0.02 Å, with symmetry used for equivalent atoms. HSE06 and PBEsol take the change from the small supercell to the large one from r²SCAN. Further out, to about 9 Å, the change in the force constants comes from the defect's strain and the pure crystal's third-order constants.", "Each phonon's rate of scattering is the T-matrix's, which holds to all orders for one defect in an endless crystal (after Mingo and others, 2010). It's averaged over the defect's orientations, multiplied by the concentration, and added to the phonon's other rates. A rate that is given for a frequency is a weighted mean over the phonons within about 12% of it, each scaled to it as the fourth power (or within about 20% and as the square, for the pure crystal's). So near a sharp resonance it can be far from the rate at that very frequency. Mass and bonds interfere, so their separate parts don't add up to the whole. A resonance here is a frequency at which one scattering channel's phase shift rises through an odd multiple of π/2, where that channel scatters as strongly as it can. It may be sharp or very broad, and is counted only if the shift goes on by at least 0.1π before it falls back. The shifts are found with the crystal's spectrum smoothed over about 0.2% of its highest frequency, so a resonance that needs a sharper feature of that spectrum, such as a flat band's edge, isn't counted. In 200 tests on coarser grids of frequencies and wavevectors, 96% gave the same result within 3%. In the others the lowest resonance moved by up to 60%, or was found on only one grid.", "The pure crystal was relaxed in each method, at 0 K and with no thermal expansion. HSE06's was relaxed in r²SCAN with the hybrid's change in the forces and stress added, as found in a supercell of 64 atoms.", "Its harmonic force constants come from moving each atom by ±0.02 Å, in r²SCAN in a supercell of 216 atoms. HSE06's and PBEsol's are those, plus the method's own difference from r²SCAN in 64 atoms. Each supercell has one k-point, away from Γ, and a cutoff of 420 eV. The dipoles' long-range part has VASP's Born charges in PBEsol, and the electronic permittivity in r²SCAN from our DFT code.", "Its third- and fourth-order constants were fitted to the forces in small, randomly shaken supercells, in r²SCAN and in PBEsol. HSE06 has no fit of its own. It takes r²SCAN's, with the third order multiplied by 1.04, the ratio of the two methods' cubic forces in one shaken supercell.", "The conductivity is the lattice's alone, with three-phonon, four-phonon and natural isotope scattering, and is a mean over directions unless one is named. Relaxation times were summed over a mesh of 29,791 wavevectors, except in the three lowest branches, which our own script summed over 6,000 distinct ones that crowd towards Γ. There the three- and four-phonon rates are interpolated, with the three-phonon ones near Γ calculated on meshes two and four times as fine. For longer waves than were calculated, both are taken to fall as the square of the frequency. What the full solution of the Boltzmann equation adds to the relaxation times' result was taken from a mesh of 9,261 wavevectors, and the tunnelling between branches was added."], "known_error": "This method missed our pass mark against measurements at 300 K. For 11 impurities that give few free carriers, r²SCAN's added thermal resistivity is typically off by a factor of 1.6, either way, where the mark was 1.5. The worst three are off by 2.5 to 3, and the conductivity itself typically by 22%. Of 21 pairs of their samples that differ clearly, 15 are in the right order. A twelfth impurity gave no result. No interstitial is in that check. It's much worse for dopants that give free carriers. For five in Si, 3C-SiC and GaN, the measured added resistivity is typically four times r²SCAN's, and can be far more, probably because the carriers' own scattering is left out. So these values aren't those of a crystal with that many free carriers. The change in the force constants is cut off beyond the nearest atoms, in every method alike. Against r²SCAN's own forces for a frozen sound wave, on ten dopants, that put the bonds' part of the scattering off by about 10% in the middle of the acoustic band, and by a typical factor of 1.5 (2.7 at worst) at the lowest frequencies tested, either way. Against published calculations of 12 defects, r²SCAN's added resistivity is within 40% for nine. For three shallow dopants it's about two to four times smaller than theirs, which we haven't explained."}, "results": {"r²SCAN": {"mean_conductivity_at_300_K_without_free_carriers_W_per_m_K": {"pure": 452, "1e17 per cm³": 451, "1e18 per cm³": 444, "1e19 per cm³": 390, "1e20 per cm³": 225, "1e21 per cm³": 89.3}, "defects_per_cm3_that_lower_it_by": {"a tenth": 6.8e+18, "half": 9.8e+19}, "with_1e20_defects_per_cm3": {"fall_at_300_K_percent": 50, "added_thermal_resistivity_at_300_K_m_K_per_kW": 2.2, "conductivity_at_300_K_with_part_of_the_scattering_W_per_m_K": {"the change of the bonds alone, as if the guest had no mass": 273}, "other_conductivities_W_per_m_K": {"at 200 K": {"pure": 903, "with_defects": 377}, "at 400 K": {"pure": 297, "with_defects": 168}, "at 600 K": {"pure": 177, "with_defects": 117}, "with boundaries that limit free paths to 20 nm, at 300 K": {"pure": 34.1, "with_defects": 25.1}, "with boundaries that limit free paths to 100 nm, at 300 K": {"pure": 105, "with_defects": 57.4}, "with boundaries that limit free paths to 1000 nm, at 300 K": {"pure": 272, "with_defects": 124}}, "below_which_half_of_the_heat_is_carried_by_relaxation_times_at_300_K": {"frequency_THz": {"pure": 5.7}, "free_path_nm": {"pure": 540}}, "mean_scattering_rates_of_phonons_at_300_K_per_ns": {"1.5 THz": {"by_the_defects": 0.049, "by_their_bonds_alone": 0.027, "in_the_pure_crystal": 2.3}, "2 THz": {"by_the_defects": 0.16, "by_their_bonds_alone": 0.087, "in_the_pure_crystal": 4.8}, "3 THz": {"by_the_defects": 0.89, "by_their_bonds_alone": 0.46, "in_the_pure_crystal": 7.2}, "4 THz": {"by_the_defects": 3.4, "by_their_bonds_alone": 1.6, "in_the_pure_crystal": 6.8}, "6 THz": {"by_the_defects": 31, "by_their_bonds_alone": 11, "in_the_pure_crystal": 15}, "8 THz": {"by_the_defects": 100, "by_their_bonds_alone": 64, "in_the_pure_crystal": 36}}}, "lowest_resonance": {"frequency_THz": 11}, "the_guest's_neighbours": [{"to": "4 B", "distance_Å": 2.09, "stretching_constant_eV_per_Å2": 8.7}, {"to": "6 P", "distance_Å": 2.39, "stretching_constant_eV_per_Å2": 6.8}], "principal_stiffnesses_against_moving_that_atom_alone_eV_per_Å2": {"Mg": [21.2, 21.2, 21.2]}}, "HSE06": {"mean_conductivity_at_300_K_without_free_carriers_W_per_m_K": {"pure": 513, "1e17 per cm³": 512, "1e18 per cm³": 503, "1e19 per cm³": 436, "1e20 per cm³": 245, "1e21 per cm³": 98.5}, "defects_per_cm3_that_lower_it_by": {"a tenth": 6e+18, "half": 8.8e+19}, "with_1e20_defects_per_cm3": {"fall_at_300_K_percent": 52, "added_thermal_resistivity_at_300_K_m_K_per_kW": 2.1, "conductivity_at_300_K_with_part_of_the_scattering_W_per_m_K": {"the change of the bonds alone, as if the guest had no mass": 300}, "other_conductivities_W_per_m_K": {"at 200 K": {"pure": 1010, "with_defects": 412}, "at 400 K": {"pure": 339, "with_defects": 183}, "at 600 K": {"pure": 202, "with_defects": 128}, "with boundaries that limit free paths to 20 nm, at 300 K": {"pure": 35.3, "with_defects": 26.0}, "with boundaries that limit free paths to 100 nm, at 300 K": {"pure": 112, "with_defects": 60.4}, "with boundaries that limit free paths to 1000 nm, at 300 K": {"pure": 305, "with_defects": 133}}, "below_which_half_of_the_heat_is_carried_by_relaxation_times_at_300_K": {"frequency_THz": {"pure": 5.9}, "free_path_nm": {"pure": 550}}, "mean_scattering_rates_of_phonons_at_300_K_per_ns": {"1.5 THz": {"by_the_defects": 0.045, "by_their_bonds_alone": 0.024, "in_the_pure_crystal": 2.2}, "2 THz": {"by_the_defects": 0.15, "by_their_bonds_alone": 0.076, "in_the_pure_crystal": 4.2}, "3 THz": {"by_the_defects": 0.83, "by_their_bonds_alone": 0.41, "in_the_pure_crystal": 6.2}, "4 THz": {"by_the_defects": 3.1, "by_their_bonds_alone": 1.4, "in_the_pure_crystal": 6.6}, "6 THz": {"by_the_defects": 29, "by_their_bonds_alone": 10, "in_the_pure_crystal": 12}, "8 THz": {"by_the_defects": 99, "by_their_bonds_alone": 63, "in_the_pure_crystal": 32}}}, "lowest_resonance": {"frequency_THz": 11}, "the_guest's_neighbours": [{"to": "4 B", "distance_Å": 2.07, "stretching_constant_eV_per_Å2": 9.0}, {"to": "6 P", "distance_Å": 2.38, "stretching_constant_eV_per_Å2": 7.2}], "principal_stiffnesses_against_moving_that_atom_alone_eV_per_Å2": {"Mg": [21.6, 21.6, 21.6]}}, "PBEsol": {"mean_conductivity_at_300_K_without_free_carriers_W_per_m_K": {"pure": 475, "1e17 per cm³": 474, "1e18 per cm³": 466, "1e19 per cm³": 405, "1e20 per cm³": 227, "1e21 per cm³": 90.8}, "defects_per_cm3_that_lower_it_by": {"a tenth": 6.1e+18, "half": 8.8e+19}, "with_1e20_defects_per_cm3": {"fall_at_300_K_percent": 52, "added_thermal_resistivity_at_300_K_m_K_per_kW": 2.3, "conductivity_at_300_K_with_part_of_the_scattering_W_per_m_K": {"the change of the bonds alone, as if the guest had no mass": 278}, "other_conductivities_W_per_m_K": {"at 200 K": {"pure": 938, "with_defects": 382}, "at 400 K": {"pure": 314, "with_defects": 170}, "at 600 K": {"pure": 187, "with_defects": 119}, "with boundaries that limit free paths to 20 nm, at 300 K": {"pure": 33.5, "with_defects": 24.6}, "with boundaries that limit free paths to 100 nm, at 300 K": {"pure": 104, "with_defects": 56.3}, "with boundaries that limit free paths to 1000 nm, at 300 K": {"pure": 280, "with_defects": 123}}, "below_which_half_of_the_heat_is_carried_by_relaxation_times_at_300_K": {"frequency_THz": {"pure": 5.5}, "free_path_nm": {"pure": 600}}, "mean_scattering_rates_of_phonons_at_300_K_per_ns": {"1.5 THz": {"by_the_defects": 0.055, "by_their_bonds_alone": 0.03, "in_the_pure_crystal": 2.5}, "2 THz": {"by_the_defects": 0.18, "by_their_bonds_alone": 0.096, "in_the_pure_crystal": 4.5}, "3 THz": {"by_the_defects": 1.0, "by_their_bonds_alone": 0.51, "in_the_pure_crystal": 5.9}, "4 THz": {"by_the_defects": 4.0, "by_their_bonds_alone": 1.8, "in_the_pure_crystal": 6.4}, "6 THz": {"by_the_defects": 41, "by_their_bonds_alone": 15, "in_the_pure_crystal": 13}, "8 THz": {"by_the_defects": 110, "by_their_bonds_alone": 77, "in_the_pure_crystal": 41}}}, "lowest_resonance": {"frequency_THz": 11}, "the_guest's_neighbours": [{"to": "4 B", "distance_Å": 2.08, "stretching_constant_eV_per_Å2": 8.8}, {"to": "6 P", "distance_Å": 2.38, "stretching_constant_eV_per_Å2": 7.0}], "principal_stiffnesses_against_moving_that_atom_alone_eV_per_Å2": {"Mg": [20.9, 20.9, 20.9]}}}, "agreement": "At 300 K, 1e20 of these defects per cm³ lower the mean conductivity by 50% in r²SCAN, 52% in HSE06 and 52% in PBEsol. So the methods agree closely on the added resistivity, whose largest value is 1.08 times the smallest. The lowest resonance is at 11 THz in r²SCAN, 11 THz in HSE06 and 11 THz in PBEsol.", "structure": {"host": {"cell_in_Å": {"r²SCAN": {"a": 4.532}, "HSE06": {"a": 4.516}, "PBEsol": {"a": 4.521}}, "sites_in_r²SCAN": [["B", "4a", 0.0, 0.0, 0.0], ["P", "4c", 0.25, 0.25, 0.25]], "starting_structure": "a measured one from the Crystallography Open Database"}, "the_guest's_place_in_r²SCAN_as_fractions_of_the_cell": [0.25, 0.25, 0.75], "nearby_atoms_in_r²SCAN_in_Å_from_the_guest_with_x_along_a_and_y_in_the_plane_of_a_and_b": [["Mg", 0.0, 0.0, 0.0], ["B", -1.21, -1.21, 1.21], ["B", 1.21, 1.21, 1.2], ["B", -1.2, 1.21, -1.21], ["B", 1.21, -1.2, -1.21], ["P", 0.0, 0.0, 2.39], ["P", -2.39, 0.0, 0.0], ["P", 0.0, 2.39, 0.0], ["P", 0.0, -2.39, 0.0], ["P", 2.39, 0.0, 0.0], ["P", 0.0, 0.0, -2.39]]}, "notes": {"on all the methods": ["These values are for this defect alone, spread at random, with no clusters or precipitates. The higher concentrations may be far more than the crystal can dissolve.", "A charged defect comes with free carriers or with other defects that balance its charge, and their own scattering is left out, as is any heat that carriers conduct. For a shallow dopant, the free carriers can scatter more than the dopant does.", "Spin–orbit coupling is left out.", "In r²SCAN, the added resistivity at 1e20 per cm³ changes by 0.15% without the finest mesh of wavevectors, by relaxation times.", "In the small supercell, one k-point leaves a force of up to 0.13 eV/Å in r²SCAN on the structure that was relaxed with several. So the defect feels its periodic images strongly there, and the other methods' differences from r²SCAN are less sure.", "The pure crystal's own force constants and scattering rates were calculated once beforehand, in 77 core-hours, which the runs below leave out.", "VASP prints its BRMIX warning once in a charged cell's first, rough run, since that starts from neutral atoms' density. That one is harmless."]}, "run_times": ["r²SCAN relaxation in VASP (65 atoms): 172 s on 32 vCPUs (Intel Xeon).", "r²SCAN relaxation in VASP, 2 runs (65 to 217 atoms): 26 to 1,039 s each on 16 vCPUs (AMD EPYC, Intel Xeon).", "r²SCAN force constants in VASP, 4 runs (65 to 217 atoms): 283 to 1,558 s each on 16 vCPUs (AMD EPYC, Intel Xeon).", "the change in the force constants, and the supercell's stability, 4 runs: 1 to 2 s each on 4 vCPUs (AMD EPYC, Intel Xeon).", "the T-matrix, and the Boltzmann equation in phono3py, 3 runs: 336 to 431 s each on 16 vCPUs (AMD EPYC).", "the scattering's phase shifts, for any resonances, 3 runs: 58 to 87 s each on 16 vCPUs (AMD EPYC).", "HSE06 relaxation in VASP (65 atoms): 141 s on 16 vCPUs (AMD EPYC).", "HSE06 force constants in VASP (65 atoms): 1,065 s on 16 vCPUs (AMD EPYC).", "PBEsol relaxation in VASP (65 atoms): 25 s on 16 vCPUs (AMD EPYC).", "PBEsol force constants in VASP (65 atoms): 150 s on 16 vCPUs (AMD EPYC)."]}